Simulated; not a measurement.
{"formula": "EuHgSnS4", "space_group": "Ama2", "property": "dielectric response", "method": {"name": "PBEsol+U (U = 8.8 eV on Eu) perturbation theory, at 0 K, in its magnetic order and averaged over that order's domains", "program": "dft", "known_error": "In our tests of PBEsol on magnetic insulators, nearly all with a U, the electronic permittivity was typically 17% above the measured one (17 crystals, whose mean errors ran from 5 to 40%), and the static one typically 15% off, mostly too high, and at worst by about 43% (19, many measured at room temperature)."}, "notes": ["The indices and the reflectance, at normal incidence, hold well below the gap and above the vibrations, and the polarisability is by Clausius and Mossotti's relation. A single permittivity is a mean over directions, and the single index and the reflectance follow from the mean electronic permittivity. The principal indices are listed lowest first, and the birefringence is their spread.", "Tensors have x along a and y in the plane of a and b, and a Born tensor is that of the atom at its site's listed position, with a row for each direction of the field. An element's sites are numbered in the structure's order.", "The listed frequencies are harmonic, at Γ and transverse, with each degenerate set given once. Stability away from Γ wasn't calculated.", "The static permittivity is for a cell that keeps its shape, so it leaves out any part from a piezoelectric strain.", "The remaining notes are on the crystal's structure and ground state.", "r²SCAN can make the volume of a compound of divalent Eu 5% too small.", "r²SCAN puts europium's filled 4f states too high, so the real gap may be much wider than r²SCAN's.", "The ground state's band edges weren't searched for again with spin–orbit coupling, so its gap with that may be too wide. The ground state's two gaps alone don't show whether spin–orbit coupling has inverted the bands.", "With spin–orbit coupling a gap in r²SCAN+rVV10 is usually too narrow, unless the bands are inverted, so it needn't be nearer the real one than the gap without.", "r²SCAN+rVV10 can choose the wrong magnetic order, or give one to a crystal that really has none."], "caution": "Some of these results are doubtful; see the notes after them.", "values": {"static_permittivity": 14.4, "electronic_permittivity": 7.04, "ionic_permittivity": 7.37, "refractive_index": 2.65, "principal_refractive_indices": [2.455, 2.579, 2.904], "birefringence": 0.448, "reflectance_below_the_gap": 0.205, "electronic_polarisability_Å3_per_formula_unit": 27.9, "static_permittivity_tensor": [[12.6, 0, 0], [0, 16.6, 0], [0, 0, 14.1]], "electronic_permittivity_tensor": [[6.03, 0, 0], [0, 6.65, 0], [0, 0, 8.43]], "born_charges_e": [{"site": "Eu", "mean": 2.66, "tensor": [[3.0, 0.06, 0], [0.2, 2.74, 0], [0, 0, 2.24]]}, {"site": "Hg", "mean": 2.37, "tensor": [[1.82, 0, 0], [0, 2.38, 0.26], [0, -0.31, 2.9]]}, {"site": "Sn", "mean": 3.17, "tensor": [[2.52, 0, 0], [0, 3.26, -0.59], [0, 0.1, 3.74]]}, {"site": "S1", "mean": -2.06, "tensor": [[-1.72, 0, 0], [0, -2.0, 0], [0, -0.36, -2.47]]}, {"site": "S2", "mean": -2.08, "tensor": [[-1.6, 0, 0], [0, -2.6, 0.09], [0, 0.21, -2.03]]}, {"site": "S3", "mean": -2.03, "tensor": [[-2.01, 0.18, -0.09], [0.12, -1.89, -0.08], [0.26, -0.1, -2.19]]}], "infrared_active_frequencies_cm-1": [23, 31, 41, 48, 53, 64, 74, 80, 86, 101, 118, 122, 147, 150, 150, 162, 175, 176, 177, 201, 210, 216, 284, 286, 312, 312, 323, 326, 326, 370, 373], "permittivity_that_each_adds": [0.73, 0.02, 0.39, 0.06, 0.07, 0.36, 0.07, 1.02, 0.1, 0.0, 0.06, 0.07, 0.01, 1.42, 0.41, 0.31, 0.66, 0.07, 0.03, 0.14, 0.52, 0.03, 0.16, 0.12, 0.02, 0.17, 0.0, 0.04, 0.15, 0.06, 0.08], "other_optical_frequencies_cm-1": [25, 50, 67, 148, 169, 183, 198, 339], "highest_polar_longitudinal_frequency_cm-1": 381}, "structure": {"cell": {"a": 10.251, "b": 10.302, "c": 6.617}, "sites": [["Eu", "4a", 0, 0, 0], ["Hg", "4b", 0.25, 0.176, 0.4616], ["Sn", "4b", 0.25, 0.2886, 0.9905], ["S", "4b", 0.25, 0.0832, 0.8024], ["S", "4b", 0.25, 0.4468, 0.7313], ["S", "8c", 0.0678, 0.2663, 0.2198]], "relaxed_in": "r²SCAN+rVV10", "starting_structure": "a calculated one from the Open Quantum Materials Database"}, "ground_state": {"method": "r²SCAN+rVV10", "program": "dft", "energy_above_hull_meV_per_atom": 62, "magnetic_order": "antiferromagnetic"}, "notes_on_the_results": {"notes": ["In r²SCAN+rVV10 the gap is under 0.3 eV, so the crystal was relaxed again in PBEsol+U, with a U of 8.8 eV on Eu. These results are for that crystal, and the structure that is given is the one from which it began. The new cell is 0.2% larger, and its gap on the k-mesh is 1.59 eV.", "The k-mesh may be coarse for the vibrations. It wasn't refined further, since a small error in their forces would change the static permittivity by under 4%.", "Of the 7.37 that the ions add to the mean permittivity, 1.42 comes from the vibration at 150 cm⁻¹ (kinetic energy 78% S and 18% Sn), 1.02 from that at 80 cm⁻¹ (48% Eu, 30% Sn and 14% S) and 0.73 from that at 23 cm⁻¹ (62% Hg and 18% Sn). The polar vibrations' mean frequency, weighted by what each adds and taken over inverse squares, is 59 cm⁻¹.", "The lowest optical vibration's kinetic energy is 62% Hg and 18% Sn, and the highest one's 80% S and 20% Sn.", "Spin–orbit coupling more than halves the gap in r²SCAN+rVV10, so these values, which leave it out, may be far off."]}, "run_times": {"this_property": ["PBEsol+U single point (28 atoms, 16 k-points, spin-polarised): 45 s on 4 vCPUs (Intel Xeon).", "PBEsol+U single point (28 atoms, 54 k-points, spin-polarised): 19 s on 16 vCPUs (AMD EPYC).", "PBEsol+U relaxation (28 atoms, 16 k-points, spin-polarised, 6 steps): 23 s on 16 vCPUs (AMD EPYC).", "PBEsol+U single point with band energies, 2 runs (28 atoms, 54 k-points, spin-polarised): 68 s (bands at 35 k-points) and 75 s (bands at 58 k-points) on 16 vCPUs (AMD EPYC).", "PBEsol+U DFPT Γ-point phonons, permittivity and Born charges with their ground state (28 atoms, 24 k-points, further k-points of its own for the field's response, spin-polarised): 7.5 min on 16 vCPUs (AMD EPYC).", "Together these used 2.9 vCPU-hours."]}}